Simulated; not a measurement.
{"subject": "A step of wet etching: the Si–O bond of Si(CH₃)(OH)₂–OSi(OH)₃, attacked in water by HF with H₃PO₄, with 3 further water molecules", "context": "The cluster is a free molecule that stands for one site of a low-k organosilicate, with no lattice to hold it. The etchant is met in hot phosphoric acid with a fluoride. Clusters and etchants are crossed systematically, so this needn't be a workable etch, and one step's rate isn't a film's etch rate.", "cluster_smiles": "C[Si:1](O)(O)[O:2][Si](O)(O)O", "etchant_smiles": "[FH:3].OP(O)(O)=O", "numbered_atoms": "1 is the centre, 2 leaves it, and 3 or an atom like it attacks. Protons on N, O, S and halogens are free to move, so the names are of the starting forms.", "total_charge": 0, "method": {"search": "A learned potential (OrbMol-v2), with a correction for the solvent that we fitted to DFT, searched at random for the complexes, intermediates and saddles, with protons passing directly or by way of the other molecules. It kept only paths on which the named etchant breaks the named bond, though a water may bind the centre too, and which leave the cluster's other bonds whole. So an attack by another of the molecules, on another bond or on a capping group may be faster. Most of that search ran on a quicker network that we taught to copy the potential, which then refined the lowest. All structures are closed shells, so no path by way of radicals, or of the solid's own electrons and holes, was searched.", "structures_and_vibrations": "B3LYP-D4 in PySCF, in a C-PCM continuum of water with SMD's radii (but at least 2 Å for metals), then converged the lowest candidates, followed each saddle downhill to both its ends by relaxations in short steps, and gave the vibrations, by differences of its forces. Its basis is def2-SVP on H to F, and def2-TZVP on heavier atoms without the main groups' f functions, with diffuse functions on N, chalcogens and halogens. Every structure, vibration and energy here is from DFT or beyond. ", "energies": "Final energies are single points by PySCF, in the def2-TZVPD basis with density fitting, in SMD's continuum of water at 25 °C, with SMD18's radii for Br and I and at least 2 Å for each metal. Elements past Kr have def2's scalar-relativistic core potentials, and there is no other relativity, no spin–orbit coupling and no counterpoise correction. The second continuum is C-PCM, with 1.2 times the van der Waals radii (1.32 Å for H, and at least 2.4 Å for metals) and no surface tensions. The values in a vacuum are on the same structures. There most ions with two or more negative charges don't bind their last electrons, which only the basis holds in. CCSD(T) is a composite estimate of its basis limit in a vacuum, with ωB97M-V's solvation energy added: Hartree–Fock in quadruple zeta, MP2's correlation extrapolated from triple and quadruple zeta (both by PySCF), and Psi4's DLPNO-CCSD(T) less its local MP2 in triple zeta, with its normal cut-offs, but for a tight one on pairs and looser ones on triples. The bases are jun-cc-pV(n+d)Z for H, B to F and Al to Cl, cc-pwCVnZ for the d block, and aug-cc-pwCVnZ less its highest diffuse shell for the heavier p block, with core potentials from Cu on. The d block's outer cores and the heavier p block's d shells are correlated, and other cores are frozen. On 14 small reactions of ours, the local approximation was 0.014 eV (0.6% of their mean size) from canonical CCSD(T) on average, and at most 0.04 eV (3%), and bound every complex a little too weakly.", "charges_and_bond_orders": "Charges, Wiberg's bond orders (both in intrinsic atomic orbitals) and frontier levels are ωB97M-V's in SMD. Atoms are numbered by their lines in that point's own structure, and angles are in degrees.", "free_energies": "A free energy adds to each method's energy the zero-point and thermal terms of a rigid rotor and harmonic oscillator, with Grimme's free-rotor entropy for soft modes, at 1 mol/L. Each state is the lowest arrangement that was found for it, with no symmetry number or entropy of conformers, so values are for one bond. Changes of conformer and of hydrogen bonds, the moves of protons away from an intermediate's centre or within the reactants' and products' complexes, and a metal's uptake of water are all taken to be fast.", "barriers_and_rates": "The barrier is the largest rise in free energy along the path, from the separate reactants, their complex, or any intermediate that is reached before that rise's top. B3LYP-D4, with estimated thermal terms, judges which minima off the path are so reached. But where such a minimum seemed deep enough to raise the barrier, and its way in lay within about 30 kJ/mol of that top, ωB97M-V at 25 °C settles it for all methods. Every method's barrier is along the path that is lowest by ωB97M-V, which needn't be its own lowest. Rates are Eyring's, with no tunnelling or recrossing. The continuum is that of pure water at 25 °C at every temperature, which is a rough stand-in for a hot or concentrated bath, and its own entropy is counted in the energy. Bringing molecules together costs a gas's entropy here, so a barrier from the separate reactants probably grows too fast with temperature, by roughly 15 kJ/mol in 100 K, and these rates give no reliable activation energy."}, "known_errors": "These calculations missed their check against measurements, in every method. On 31 measured rates of molecules in water, ωB97M-V's barriers are 13 kJ/mol (17%) off on average, which is over a hundredfold in rate. It orders 49 of 53 clearly different pairs of molecules' rates rightly, but its differences are about as far off as the measured ones are large. Against 19 etch rates of Si, Ge and their compounds, each taken as one site's barrier, it's 27 kJ/mol (30%) off, and orders only 16 of 21 clear pairs rightly, so it doesn't predict selectivities. Its 22 activation energies are 30 kJ/mol (51%) too low on average. No molecule tested an oxidation, fluoride's attack on Si, or any bond of Si or Ge but Si–O, and nothing tested HfO₂, ZrO₂, a low-k film or any III–V compound but AlN. For Si–O bonds, ωB97M-V's barriers are 13 kJ/mol (19%) too high on average for four methylsiloxanes with H₃O⁺ and OH⁻, but 30 (30%) too low against six etch rates of silica. In our own tests, three new searches in place of the one, with an earlier and less thorough way of following them up, moved 102 barriers by 4 kJ/mol (6%) on average, 13 of them by over 10, and by at most 26. Converging and vibrating the structures again in a triple-zeta basis on every atom moved 21 smaller cases' barriers by 1.2 kJ/mol (1.4%) on average, and by at most 4. The forces leave out the grid's response. Adding it, on a finer grid, moved 34 structures' free energies by 0.3 kJ/mol on average (0.4% of a typical barrier), and by at most 3.", "separate_reactants": {"about": "The zero of every level is the cluster alone at 1 mol/L, and the etchant together with its waters at 1 mol/L, each in the continuum. That leaves out the coming together of HF and H₃PO₄ from a dilute bath, whose free energy is +3 kJ/mol by ωB97M-V at 1 mol/L, from three waters round each.", "cluster": {"centre": "Si2", "centre's_charge": 1.86, "centre's_neighbours": [{"atoms": "Si2–O5", "group": "O(Si), which leaves", "length_ang": 1.644, "bond_order": 0.7, "charge": -1.02, "hydrogen_bonds_accepted": 0}, {"atoms": "Si2–C1", "group": "CH₃", "length_ang": 1.836, "bond_order": 0.81, "charge": -0.94, "angle_from_the_leaving_atom": 112}, {"atoms": "Si2–O3", "group": "OH", "length_ang": 1.657, "bond_order": 0.72, "charge": -0.9, "hydrogen_bonds_accepted": 1, "angle_from_the_leaving_atom": 102}, {"atoms": "Si2–O4", "group": "OH", "length_ang": 1.644, "bond_order": 0.77, "charge": -0.91, "hydrogen_bonds_accepted": 0, "angle_from_the_leaving_atom": 110}], "highest_filled_eV": -11.26, "lowest_empty_eV": 0.559}, "etchant_with_its_waters": {"molecules": "H₃PO₄ + HF + 3 H₂O", "highest_filled_eV": -11.449}}, "mechanism": "associative: the centre takes a new group, and the bond breaks afterwards", "lowest_path_found": [{"point": "the reactants' complex", "molecules": "Si₂CH₈O₆ + H₃PO₄ + F⁻ + H₃O⁺ + 2 H₂O", "free_energy_at_25_C_kJ_per_mol": {"ωB97M-V": 20.4, "PBE0-D3(BJ)": 6.6, "r²SCAN-D4": 1.5, "LC-ωPBE-D3(BJ)": 17.7, "ωB97M-V in C-PCM": 22.9}, "energy_without_thermal_terms_by_ωB97M-V_kJ_per_mol": -62.7, "centre": "Si2", "centre's_charge": 1.85, "centre's_neighbours": [{"atoms": "Si2–O5", "group": "O(Si), which leaves", "length_ang": 1.642, "bond_order": 0.72, "charge": -1.01, "hydrogen_bonds_accepted": 0}, {"atoms": "Si2–C1", "group": "CH₃", "length_ang": 1.835, "bond_order": 0.82, "charge": -0.94, "angle_from_the_leaving_atom": 111}, {"atoms": "Si2–O3", "group": "OH", "length_ang": 1.66, "bond_order": 0.71, "charge": -0.89, "hydrogen_bonds_accepted": 1, "angle_from_the_leaving_atom": 107}, {"atoms": "Si2–O4", "group": "OH", "length_ang": 1.646, "bond_order": 0.76, "charge": -0.9, "hydrogen_bonds_accepted": 1, "angle_from_the_leaving_atom": 110}]}, {"point": "saddle 1", "what": "Between the two ends of its descents, Si2–F10 forms and H27 moves from F10 to O15.", "unstable_mode_per_cm": "180i", "that_mode_mostly_changes": ["Si2–F10", "F10–H27"], "free_energy_at_25_C_kJ_per_mol": {"ωB97M-V": 66.2, "PBE0-D3(BJ)": 59.3, "r²SCAN-D4": 53.0, "LC-ωPBE-D3(BJ)": 67.5, "ωB97M-V in C-PCM": 72.6}, "energy_without_thermal_terms_by_ωB97M-V_kJ_per_mol": -17.8, "centre": "Si2", "centre's_charge": 1.81, "centre's_neighbours": [{"atoms": "Si2–O5", "group": "O(Si), which leaves", "length_ang": 1.694, "bond_order": 0.63, "charge": -1.03, "hydrogen_bonds_accepted": 0}, {"atoms": "Si2–C1", "group": "CH₃", "length_ang": 1.85, "bond_order": 0.81, "charge": -0.92, "angle_from_the_leaving_atom": 101}, {"atoms": "Si2–O3", "group": "OH", "length_ang": 1.684, "bond_order": 0.68, "charge": -0.85, "hydrogen_bonds_accepted": 1, "angle_from_the_leaving_atom": 95}, {"atoms": "Si2–O4", "group": "OH", "length_ang": 1.689, "bond_order": 0.68, "charge": -0.84, "hydrogen_bonds_accepted": 1, "angle_from_the_leaving_atom": 98}, {"atoms": "Si2–F10", "group": "F", "length_ang": 2.134, "bond_order": 0.24, "charge": -0.63, "hydrogen_bonds_accepted": 1, "angle_from_the_leaving_atom": 172}], "other_changing_bonds": [{"atoms": "F10–H27", "length_ang": 1.324, "bond_order": 0.26}, {"atoms": "O15–H27", "length_ang": 1.076, "bond_order": 0.57}]}, {"point": "intermediate 1", "what": "an adduct", "molecules": "Si₂CH₈O₆F⁻ + H₃PO₄ + H₃O⁺ + 2 H₂O", "free_energy_at_25_C_kJ_per_mol": {"ωB97M-V": 54.0, "PBE0-D3(BJ)": 48.5, "r²SCAN-D4": 41.8, "LC-ωPBE-D3(BJ)": 55.1, "ωB97M-V in C-PCM": 58.6}, "energy_without_thermal_terms_by_ωB97M-V_kJ_per_mol": -34.1, "centre": "Si2", "centre's_charge": 1.83, "centre's_neighbours": [{"atoms": "Si2–O5", "group": "O(Si), which leaves", "length_ang": 1.812, "bond_order": 0.48, "charge": -1.01, "hydrogen_bonds_accepted": 1}, {"atoms": "Si2–C1", "group": "CH₃", "length_ang": 1.869, "bond_order": 0.77, "charge": -0.93, "angle_from_the_leaving_atom": 93}, {"atoms": "Si2–O3", "group": "OH", "length_ang": 1.714, "bond_order": 0.63, "charge": -0.83, "hydrogen_bonds_accepted": 1, "angle_from_the_leaving_atom": 87}, {"atoms": "Si2–O4", "group": "OH", "length_ang": 1.69, "bond_order": 0.69, "charge": -0.88, "hydrogen_bonds_accepted": 1, "angle_from_the_leaving_atom": 90}, {"atoms": "Si2–F10", "group": "F", "length_ang": 1.754, "bond_order": 0.47, "charge": -0.67, "hydrogen_bonds_accepted": 0, "angle_from_the_leaving_atom": 173}]}, {"point": "saddle 2", "what": "Between the two ends of its descents, Si2–O5 breaks and H34 moves from O17 to O5.", "unstable_mode_per_cm": "618i", "that_mode_mostly_changes": ["O17–H34", "O5–H34"], "free_energy_at_25_C_kJ_per_mol": {"ωB97M-V": 52.8, "PBE0-D3(BJ)": 48.2, "r²SCAN-D4": 40.4, "LC-ωPBE-D3(BJ)": 54.8, "ωB97M-V in C-PCM": 53.4}, "energy_without_thermal_terms_by_ωB97M-V_kJ_per_mol": -27.9, "note": "By ωB97M-V, with the thermal terms, it lies under a neighbouring minimum, and so is no barrier from that side.", "centre": "Si2", "centre's_charge": 1.84, "centre's_neighbours": [{"atoms": "Si2–O5", "group": "OH(Si), which leaves", "length_ang": 1.925, "bond_order": 0.38, "charge": -0.92, "hydrogen_bonds_accepted": 0}, {"atoms": "Si2–C1", "group": "CH₃", "length_ang": 1.862, "bond_order": 0.79, "charge": -0.93, "angle_from_the_leaving_atom": 90}, {"atoms": "Si2–O3", "group": "OH", "length_ang": 1.698, "bond_order": 0.66, "charge": -0.84, "hydrogen_bonds_accepted": 1, "angle_from_the_leaving_atom": 85}, {"atoms": "Si2–O4", "group": "OH", "length_ang": 1.679, "bond_order": 0.7, "charge": -0.88, "hydrogen_bonds_accepted": 1, "angle_from_the_leaving_atom": 87}, {"atoms": "Si2–F10", "group": "F", "length_ang": 1.72, "bond_order": 0.5, "charge": -0.65, "hydrogen_bonds_accepted": 0, "angle_from_the_leaving_atom": 174}], "other_changing_bonds": [{"atoms": "O5–H34", "length_ang": 1.188, "bond_order": 0.43}, {"atoms": "O17–H34", "length_ang": 1.24, "bond_order": 0.39}]}, {"point": "the products' complex", "molecules": "SiCH₅O₂F + SiH₄O₄ + H₃PO₄ + 3 H₂O", "free_energy_at_25_C_kJ_per_mol": {"ωB97M-V": 11.1, "PBE0-D3(BJ)": 5.1, "r²SCAN-D4": 4.7, "LC-ωPBE-D3(BJ)": 13.8, "ωB97M-V in C-PCM": 15.2}, "energy_without_thermal_terms_by_ωB97M-V_kJ_per_mol": -66.6, "centre": "Si2", "centre's_charge": 1.89, "centre's_neighbours": [{"atoms": "Si2–O5", "group": "OH(Si), which leaves", "length_ang": 3.813, "bond_order": 0, "charge": -0.93, "hydrogen_bonds_accepted": 0}, {"atoms": "Si2–C1", "group": "CH₃", "length_ang": 1.83, "bond_order": 0.83, "charge": -0.94}, {"atoms": "Si2–O3", "group": "OH", "length_ang": 1.635, "bond_order": 0.77, "charge": -0.9, "hydrogen_bonds_accepted": 1}, {"atoms": "Si2–O4", "group": "OH", "length_ang": 1.637, "bond_order": 0.75, "charge": -0.88, "hydrogen_bonds_accepted": 1}, {"atoms": "Si2–F10", "group": "F", "length_ang": 1.626, "bond_order": 0.61, "charge": -0.59, "hydrogen_bonds_accepted": 0}]}], "barrier": {"at_25_C_kJ_per_mol": {"ωB97M-V": 66.2, "PBE0-D3(BJ)": 59.3, "r²SCAN-D4": 53.0, "LC-ωPBE-D3(BJ)": 67.5, "ωB97M-V in C-PCM": 72.6}, "range_over_the_methods_kJ_per_mol": 19.6, "that_range_as_percent_of_ωB97M-V's_barrier": 30, "by_ωB97M-V_it_runs": "from the separate reactants to saddle 1", "its_parts_by_ωB97M-V_kJ_per_mol": {"energy_in_a_vacuum": -62.6, "the_continuum": 44.8, "zero_point_energy": 17.0, "thermal_enthalpy": -7.9, "minus_T_times_entropy": 74.9}, "the_same_rise_by_the_structures'_B3LYP-D4_kJ_per_mol": 53.3}, "rates": [{"celsius": 25, "barrier_by_ωB97M-V_kJ_per_mol": 66.2, "log10_of_the_rate_per_second_with_1_mol_per_L_of_etchant_with_its_parts_together": {"ωB97M-V": 1.2, "PBE0-D3(BJ)": 2.4, "r²SCAN-D4": 3.5, "LC-ωPBE-D3(BJ)": 1.0, "ωB97M-V in C-PCM": 0.1}}, {"celsius": 80, "barrier_by_ωB97M-V_kJ_per_mol": 80.2, "log10_of_the_rate_per_second_with_1_mol_per_L_of_etchant_with_its_parts_together": {"ωB97M-V": 1.0, "PBE0-D3(BJ)": 2.0, "r²SCAN-D4": 3.0, "LC-ωPBE-D3(BJ)": 0.8, "ωB97M-V in C-PCM": 0.1}}, {"celsius": 160, "barrier_by_ωB97M-V_kJ_per_mol": 100.7, "log10_of_the_rate_per_second_with_1_mol_per_L_of_etchant_with_its_parts_together": {"ωB97M-V": 0.8, "PBE0-D3(BJ)": 1.6, "r²SCAN-D4": 2.4, "LC-ωPBE-D3(BJ)": 0.7, "ωB97M-V in C-PCM": 0.0}}], "net_reaction": {"about": "That bond's reaction with the neutral reagent, between separate molecules in the continuum with no explicit water, each at 1 mol/L but for water, which is pure. Against eight measured equilibria, ωB97M-V's net reactions are 28 kJ/mol (109%) too favourable for the four in which HF replaces a borate's OH, and 6 (47%) off on average for the rest. Against the NBS tables (Wagman et al., J. Phys. Chem. Ref. Data 11, Suppl. 2, 1982), ωB97M-V in SMD hydrates a lone HF 14 kJ/mol (43%) too weakly, and a water 4 kJ/mol (16%) too strongly, which by itself makes the side with HF too high.", "smiles": "C[Si](O)(O)O[Si](O)(O)O + F >> C[Si](O)(O)F + O[Si](O)(O)O", "free_energy_at_25_C_kJ_per_mol": {"ωB97M-V": -35.1, "PBE0-D3(BJ)": -32.9, "r²SCAN-D4": -37.4, "LC-ωPBE-D3(BJ)": -32.6, "CCSD(T)": -33.5, "ωB97M-V in C-PCM": -30.2}, "energy_without_thermal_terms_by_ωB97M-V_kJ_per_mol": -24.3}, "other_saddles_or_held_points": {"about": "These are the structures' own B3LYP-D4 energies, with no thermal terms, above the reactants' complex. None is on the paths above.", "list": [{"between": ["intermediate 1", "an adduct"], "is_a_saddle": true, "energy_kJ_per_mol": 65.5, "changing_bonds_ang": ["O–H 1.19", "O–H 1.21"]}, {"between": ["the reactants' complex", "a side reaction's product"], "is_a_saddle": true, "energy_kJ_per_mol": 78.7, "changing_bonds_ang": ["Si–F 2.25", "O–H 1.47", "O–H 1.05"]}, {"between": ["an adduct", "an adduct"], "is_a_saddle": true, "energy_kJ_per_mol": 80.5, "changing_bonds_ang": ["O–H 2.16"]}]}, "starts_in_the_search": 10522, "series": ["Si–OSi(OH)₃, with OH or CH₃ on the centre, in which what changes is the number of CH₃ groups on the centre", "Si(CH₃)(OH)₂–OSi(OH)₃ with each etchant"], "structures_ang": {"the separate cluster": ["C 2.202 -0.424 -1.219", "Si 0.747 -0.861 -0.187", "O -0.533 -1.465 -1.049", "O 1.252 -1.930 0.954", "O 0.080 0.462 0.525", "Si -1.331 1.271 0.646", "O -1.255 2.757 -0.022", "O -1.730 1.491 2.215", "O -2.477 0.441 -0.173", "H 3.002 0.012 -0.599", "H 1.919 0.311 -1.988", "H 2.605 -1.317 -1.722", "H -0.440 -2.293 -1.544", "H 0.608 -2.295 1.581", "H -0.762 3.458 0.430", "H -1.741 0.724 2.807", "H -2.147 -0.343 -0.656"], "the reactants' complex": ["C -0.760 3.817 0.302", "Si -0.514 2.020 0.023", "O 0.558 1.373 1.113", "O -1.952 1.240 0.209", "O 0.086 1.725 -1.477", "Si 0.524 0.636 -2.599", "O 1.759 -0.276 -2.003", "O -0.689 -0.362 -3.020", "O 0.982 1.503 -3.903", "F 2.762 0.377 0.267", "O 1.460 -2.722 -1.141", "P 1.345 -2.761 0.422", "O 1.636 -4.258 0.819", "O -0.026 -2.414 0.919", "O 2.479 -1.907 1.045", "O -1.855 -1.284 -0.751", "O -0.284 -0.524 2.642", "O -2.731 0.225 2.673", "H -1.474 4.232 -0.427", "H 0.195 4.356 0.201", "H -1.153 3.998 1.315", "H 1.456 1.058 0.794", "H -2.628 0.756 1.849", "H 2.248 0.067 -1.198", "H -1.155 -0.818 -2.274", "H 1.309 1.043 -4.689", "H 2.607 -0.909 0.720", "H 1.553 -1.799 -1.547", "H 2.505 -4.608 0.553", "H -2.002 0.307 -0.133", "H -2.668 -1.810 -0.783", "H -1.228 -1.774 -0.162", "H 0.091 0.255 2.097", "H -0.212 -1.327 2.016", "H -2.941 0.862 3.374", "H -1.282 -0.298 2.755"], "saddle 1": ["C -3.120 -0.701 2.101", "Si -1.709 -0.375 0.950", "O -2.024 -0.194 -0.694", "O -0.172 -0.924 1.383", "O -1.447 1.276 1.227", "Si -0.287 2.346 1.564", "O -0.790 3.166 2.889", "O -0.038 3.425 0.364", "O 1.094 1.521 1.927", "F -1.859 -2.423 0.373", "O 0.865 -1.684 -2.731", "P 1.011 -2.584 -1.549", "O 2.121 -3.647 -1.921", "O 1.542 -1.837 -0.269", "O -0.258 -3.372 -1.144", "O 1.320 2.293 -1.723", "O -0.366 0.535 -2.536", "O 2.753 0.723 -0.096", "H -2.796 -0.478 3.130", "H -3.943 -0.007 1.864", "H -3.499 -1.729 2.062", "H -1.020 0.360 -1.777", "H -2.329 -1.020 -1.103", "H -0.248 3.904 3.204", "H 0.438 3.116 -0.444", "H 1.759 1.323 1.220", "H -0.969 -2.943 -0.459", "H 2.489 -0.210 -0.248", "H 2.308 -4.315 -1.238", "H 0.831 -1.527 0.407", "H 1.997 1.765 -1.224", "H 1.794 2.798 -2.403", "H 0.299 1.256 -2.240", "H 0.155 -0.346 -2.646", "H 3.718 0.720 -0.002", "H 0.377 -0.213 1.781"], "intermediate 1": ["C 1.542 3.125 -0.465", "Si 1.997 1.699 0.654", "O 0.906 1.198 1.878", "O 3.474 0.898 0.476", "O 1.207 0.472 -0.419", "Si 1.512 -1.029 -0.968", "O 3.104 -1.375 -0.849", "O 0.594 -2.111 -0.114", "O 1.108 -1.214 -2.541", "F 2.727 2.752 1.853", "O -0.648 -0.739 1.981", "P -2.185 -0.482 1.866", "O -2.534 0.698 1.024", "O -2.778 -0.227 3.310", "O -2.812 -1.840 1.424", "O -1.656 -0.764 -2.711", "O -1.188 1.184 -1.073", "O -1.943 -2.734 -0.848", "H 0.514 3.455 -0.236", "H 1.562 2.836 -1.526", "H 2.205 3.990 -0.317", "H 1.029 1.651 2.726", "H 4.190 1.269 1.013", "H 3.561 -0.655 -0.350", "H 0.237 -1.777 0.736", "H 0.158 -1.114 -2.771", "H -0.967 -2.695 -0.686", "H -0.011 0.102 1.944", "H -2.243 -0.707 -3.481", "H -2.598 -0.919 3.971", "H -1.963 -1.525 -2.161", "H -1.470 0.492 -1.764", "H -1.754 1.012 -0.230", "H -0.221 0.950 -0.817", "H -2.156 -3.658 -1.055", "H -2.505 -2.216 0.526"], "saddle 2": ["C 2.351 2.598 -0.892", "Si 2.065 1.703 0.715", "O 0.558 1.795 1.491", "O 3.190 0.601 1.297", "O 1.276 0.240 -0.255", "Si 1.475 -1.399 -0.313", "O 2.959 -1.796 0.219", "O 0.269 -2.076 0.587", "O 1.344 -1.973 -1.828", "F 2.675 2.950 1.729", "O -1.125 -0.039 1.940", "P -2.584 0.217 1.434", "O -2.659 1.080 0.225", "O -3.304 0.844 2.699", "O -3.241 -1.192 1.284", "O -1.162 -1.397 -2.778", "O -0.672 0.943 -1.520", "O -2.147 -2.673 -0.547", "H 1.390 2.809 -1.387", "H 2.934 1.965 -1.579", "H 2.882 3.550 -0.750", "H 0.507 2.495 2.160", "H 3.819 0.971 1.934", "H 3.344 -1.047 0.736", "H -0.179 -1.478 1.223", "H 0.477 -1.861 -2.287", "H -1.230 -2.673 -0.177", "H -0.445 0.722 1.761", "H -1.523 -1.570 -3.661", "H -4.209 1.167 2.546", "H -1.706 -1.912 -2.137", "H -0.918 0.180 -2.106", "H -1.432 1.036 -0.875", "H 0.328 0.605 -0.870", "H -2.437 -3.599 -0.559", "H -2.870 -1.784 0.544"], "the products' complex": ["C 2.973 0.870 1.108", "Si 1.352 0.711 1.941", "O 0.911 -0.856 2.090", "O 0.209 1.607 1.185", "O 1.465 -2.578 0.016", "Si 0.174 -2.422 -0.964", "O 0.423 -3.356 -2.278", "O -1.242 -2.917 -0.283", "O -0.047 -0.841 -1.298", "F 1.475 1.303 3.451", "O 0.714 3.131 -0.869", "P 0.726 2.511 -2.317", "O 1.413 3.409 -3.266", "O -0.771 2.272 -2.752", "O 1.431 1.105 -2.227", "O -1.676 -1.577 2.128", "O -2.246 0.594 -1.349", "O -2.338 0.915 1.316", "H 3.752 0.336 1.673", "H 3.262 1.930 1.029", "H 2.923 0.448 0.093", "H -0.040 -1.111 2.235", "H -0.768 1.407 1.280", "H 1.292 -3.354 -2.708", "H -1.410 -3.868 -0.190", "H -0.954 -0.427 -1.339", "H -2.270 0.009 1.710", "H 0.493 2.518 -0.099", "H -1.674 -2.152 1.330", "H -1.342 1.672 -2.181", "H -2.057 -2.103 2.847", "H -3.078 0.303 -1.752", "H -2.430 0.770 -0.390", "H 1.435 -2.010 0.821", "H -2.979 1.411 1.848", "H 0.900 0.342 -1.840"]}, "run_times": ["search by a learned potential (OrbMol-v2) plus a model of solvation (36 atoms): 705 s on 32 vCPUs (AMD EPYC).", "convergence of saddles, with the descents to their ends, by B3LYP-D4 in C-PCM water, in PySCF, 6 runs (36 atoms): 531 to 3,547 s each on 16 vCPUs (AMD EPYC, Intel Xeon).", "relaxation of the lowest candidates by B3LYP-D4 in C-PCM water, in PySCF, 4 runs (36 atoms): 538 to 1,344 s each on 16 vCPUs (AMD EPYC).", "vibrations by B3LYP-D4 in C-PCM water, in PySCF, 10 runs (36 atoms): 798 to 1,709 s each on 32 vCPUs (AMD EPYC, Intel Xeon).", "def2-TZVPD single points in PySCF, in four functionals in SMD water, and in ωB97M-V also in C-PCM and a vacuum, 6 runs (36 atoms): 979 to 1,499 s each on 16 vCPUs (AMD EPYC, Intel Xeon).", "search by a learned potential (OrbMol-v2) plus a model of solvation, 2 runs (17 to 19 atoms): 170 to 689 s each on 16 vCPUs (Intel Xeon).", "relaxation of the lowest candidates by B3LYP-D4 in C-PCM water, in PySCF, 2 runs (17 to 19 atoms): 182 to 320 s each on 8 vCPUs (AMD EPYC).", "vibrations by B3LYP-D4 in C-PCM water, in PySCF, 2 runs (17 to 19 atoms): 207 to 299 s each on 16 vCPUs (AMD EPYC).", "search by a learned potential (OrbMol-v2) plus a model of solvation, 3 runs (2 to 10 atoms): 11 to 208 s each on 4 vCPUs (AMD EPYC).", "relaxation of the lowest candidates by B3LYP-D4 in C-PCM water, in PySCF, 3 runs (2 to 10 atoms): 12 to 57 s each on 4 vCPUs (AMD EPYC).", "vibrations by B3LYP-D4 in C-PCM water, in PySCF, 3 runs (2 to 10 atoms): 7 to 127 s each on 4 vCPUs (AMD EPYC, Intel Xeon).", "def2-TZVPD single points in PySCF, in four functionals in SMD water, and in ωB97M-V also in C-PCM and a vacuum, 5 runs (2 to 19 atoms): 11 to 360 s each on 4 vCPUs (AMD EPYC, Intel Xeon)."]}